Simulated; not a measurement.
{"formula": "Y4ScSe7", "space_group": "Cm", "property": "relaxed structure and formation energy", "method": {"name": "r²SCAN+rVV10", "program": "dft"}, "notes": ["A learned potential took the relaxation's first steps, and DFT finished it. No distortion of lower symmetry was looked for, except any that an order of spins or orbitals brings, so the crystal may be unstable against one.", "The hull is built from a list of measured and predicted phases of these elements, in the same method. Most of those were relaxed by a learned potential and then loosely by DFT, which in a few left the potential's cell as it was.", "In our tests the cohesive energies of 22 transition metals missed by 0.4 eV per atom on average, and a compound carries its elements' errors in proportion.", "The states at the Fermi level are averaged over about 0.1 eV.", "A label such as Y1 counts that element's sites, in the structure's order.", "The formation energy is relative to hcp Y (ferromagnetic in r²SCAN+rVV10, unlike the real metal; the moments lower that metal by about 40 meV per Y atom), hcp Sc (ferromagnetic in r²SCAN+rVV10, unlike the real metal; the moments lower that metal by about 40 meV per Sc atom) and trigonal Se.", "Our list of phases has no other structure of this formula, so none was compared."], "values": {"formation_energy_eV_per_atom": -2.14, "energy_above_hull_meV_per_atom": 7, "cohesive_energy_eV_per_atom": 5.51, "band_gap_eV": 0.0, "states_at_fermi_level_per_eV_per_atom": 0.14, "unenhanced_sommerfeld_coefficient_mJ_per_K2_per_mol_of_atoms": 0.34, "density_g_per_cm3": 5.31, "volume_Å3_per_atom": 24.84, "magnetic_order": "none", "dimensions_of_bonding": 3, "is_polar": true, "nearest_neighbours_Å": {"Sc–Se": 2.67, "Y–Se": 2.79}, "neighbours": {"Y1 and Y2": "6 Se at 2.79 to 2.88 Å [YSe₆ octahedron, angles 84 to 96°]", "Y3": "7 Se at 2.85 to 3.08 Å [1 more Se at 3.99 Å]", "Y4": "8 Se (7 at 2.86 to 3.13 and 1 at 3.86 Å) [1 more Se at 4.51 Å]", "Sc": "6 Se (3 at 2.67, 2 at 2.78 and 1 at 2.80 Å) [ScSe₆ octahedron, angles 88 to 94°]", "Se1": "1 Sc at 2.67 Å and 3 Y (1 at 2.79 and 2 at 2.86 Å)", "Se2": "2 Sc at 2.78 Å and 3 Y (1 at 2.87 and 2 at 3.02 Å)", "Se3 and Se5": "5 Y at 2.83 to 3.13 Å", "Se4": "2 Sc at 2.67 Å and 3 Y (2 at 2.79 and 1 at 3.86 Å)", "Se6": "1 Sc at 2.80 Å and 4 Y (2 at 2.88 and 2 at 3.03 Å)", "Se7": "4 Y (2 at 2.79 and 2 at 2.85 Å)"}, "shortest_distances_of_other_pairs_Å": {"Y–Sc": 3.8, "Y–Y": 3.92, "Sc–Sc": 3.92}, "lowest_mixture_of_other_formulas": [{"formula": "Y2Se3", "space_group": "Fddd", "share_of_atoms": 0.417, "formation_energy_eV_per_atom": -2.192, "structure_is_from": "the Materials Project"}, {"formula": "Y3Se4", "space_group": "C2/m", "share_of_atoms": 0.292, "formation_energy_eV_per_atom": -2.182, "structure_is_by_analogy": true}, {"formula": "YSc2Se4", "space_group": "P2/m", "share_of_atoms": 0.292, "formation_energy_eV_per_atom": -2.048, "structure_is_from": "Alexandria"}], "energy_above_that_mixture_meV_per_atom": 7}, "structure": {"cell": {"a": 13.113, "b": 3.918, "c": 12, "beta": 104.72}, "sites": [["Y", "2a", 0, 0, 0], ["Y", "2a", 0.1138, 0, 0.4315], ["Y", "2a", 0.3021, 0, 0.1941], ["Y", "2a", 0.6988, 0, 0.8062], ["Sc", "2a", 0.8895, 0, 0.5794], ["Se", "2a", 0.0356, 0, 0.7804], ["Se", "2a", 0.269, 0, 0.6491], ["Se", "2a", 0.3388, 0, 0.9502], ["Se", "2a", 0.4975, 0, 0.5093], ["Se", "2a", 0.6605, 0, 0.0536], ["Se", "2a", 0.7465, 0, 0.3621], ["Se", "2a", 0.964, 0, 0.2192]], "relaxed_in": "r²SCAN+rVV10", "before_relaxation": {"source": "a calculated one from the Alexandria database", "space_group": "Cm", "cell": {"a": 13.217, "b": 3.942, "c": 12.092, "beta": 104.57}, "sites": [["Y", "2a", 0, 0, 0], ["Y", "2a", 0.1129, 0, 0.4319], ["Y", "2a", 0.3017, 0, 0.1948], ["Y", "2a", 0.6993, 0, 0.808], ["Sc", "2a", 0.8884, 0, 0.5798], ["Se", "2a", 0.0358, 0, 0.7801], ["Se", "2a", 0.2681, 0, 0.6498], ["Se", "2a", 0.3386, 0, 0.9515], ["Se", "2a", 0.4953, 0, 0.5083], ["Se", "2a", 0.6608, 0, 0.0534], ["Se", "2a", 0.7456, 0, 0.3623], ["Se", "2a", 0.9633, 0, 0.2192]]}}, "notes_on_the_results": {"notes": ["Through its 6 to 8 Se, each Y shares faces with 0 to 2 Y, edges with 5 to 8 Y and 0 to 3 Sc, and corners with 2 to 6 Y and 1 to 2 Sc. Through its 6 Se, Sc shares edges with 6 Y and 2 Sc, and corners with 7 Y.", "No lower state came from starting with parallel spins.", "Its Fermi level lies about 1.0 eV above a gap of about 0.8 eV, with 1 electron between them for every 12 atoms."], "on_the_method": {"known_error": "On compounds with a large volume per atom in our tests, it missed measured formation enthalpies by 0.06 eV per atom and volumes by 1.7% on average. Its competing phases and elements may have used any of our builds. Put on one zero, their energies agreed within 0.13 meV per atom in nine of ten, but about one magnetic run in fifty ended in another state."}}, "run_times": {"relaxation_and_ground_state": ["The learned potential PET-MAD, first guess at the structure, which DFT may not use (12 atoms): 12 s on 4 vCPUs (AMD EPYC).", "r²SCAN+rVV10 single point (12 atoms, 36 k-points, spin-polarised): 21 s on 4 vCPUs (AMD EPYC).", "r²SCAN+rVV10 single point, 4 runs (12 atoms): from 10 s (120 k-points, light settings) to 21 s (400 k-points) on 16 vCPUs (AMD EPYC), summing to 58 s.", "r²SCAN+rVV10 relaxation (12 atoms, 120 k-points, 6 steps): 15 s on 16 vCPUs (AMD EPYC).", "r²SCAN+rVV10 single point with band energies (12 atoms, 160 k-points, bands at 236 k-points): 37 s on 16 vCPUs (AMD EPYC).", "Together these used 32 vCPU-minutes."]}}